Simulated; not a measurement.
{"formula": "Y3Al5O12", "space_group": "Ia-3d", "property": "point defect", "of": {"defect": "Fe on Y's site"}, "method": {"name": "HSE06 supercell at one k-point, with the atoms relaxed from where r²SCAN left them after a search in PBEsol, and corrected for its size", "program": "VASP 6.6.1, with our DFT code for the band gap and the permittivities, and pydefect 0.10.1 for the correction", "known_error": "Twelve levels of V to Ni in five semiconductors, none an oxide or halide, lay 0.2 eV too near the valence band on average and up to 0.75; those tests had no relaxation in the hybrid. This method failed a later check on 3d metals on a host atom's site, though it would have passed without the cases in Ge. It missed 10 of 29 measured levels, and we allowed at most a fifth. With each missed one put at a band edge, it was off by 22% of the gap on average, and a guess of mid-gap by 22%. That leaves out 16 more, which it hadn't settled or hadn't been run for. Of the 14 in hosts other than Ge it missed 1, and was off by 9%, against that guess's 22%."}, "notes": ["The remaining notes are on the crystal's structure and ground state.", "The gap in r²SCAN is typically 20 to 30% too narrow, by our tests."], "caution": "Some of these results are doubtful; see the notes after them.", "structure": {"cell": {"a": 12.01}, "sites": [["Y", "24c", 0.125, 0, 0.25], ["Al", "16a", 0, 0, 0], ["Al", "24d", 0.375, 0, 0.25], ["O", "96h", 0.0307, 0.0504, 0.6489]], "relaxed_in": "r²SCAN", "starting_structure": "a measured one from the Crystallography Open Database"}, "values": {"stable_charges": null, "transition_levels": null}, "ground_state": {"method": "r²SCAN", "program": "our DFT code", "energy_above_hull_meV_per_atom": 0, "magnetic_order": "none"}, "notes_on_the_results": {"notes": ["Charges from +3 to −3 were calculated, in a supercell of 80 atoms whose images lie 10.4 Å apart. There, at one mean-value k-point, away from Γ, VASP relaxed 49 defect structures with PBEsol, and then, with r²SCAN, the best at each charge that the defect held. A relaxation stops, often at its first step in the second functional, once it is predicted to gain under 4 meV more in the first or 8 meV in the second, and that gain is counted. One that runs out of steps may have up to 50 meV left. The size correction (after Kumagai and Oba) uses a static permittivity of 11.1.", "VASP then relaxed the perfect cell and eight of the defect's structures in HSE06, on the same lattice. The perfect cell's atoms moved by up to 0.01 Å, which gained 0.02 eV, and the defect's structures were given the same moves beforehand. The valence-band top is the perfect cell's highest level, moved by r²SCAN's step from its k-point to the true top. The gap of 6.31 eV is HSE06's by our DFT code on r²SCAN's structure, plus the 0.05 eV by which relaxing widened it at the cell's k-point.", "With r²SCAN, VASP also ran the states that are stable or nearly so in a larger supercell, of 160 atoms whose images lie 12.0 Å apart, but not every run there finished and came to rest. So they all keep the first cell's energies.", "Its levels in HSE06 aren't settled, since not every run finished soundly.", "Counting from the valence-band top, the study from r²SCAN's energies, in HSE06's gap of 6.26 eV on r²SCAN's structure, has (+3/+1) at 0.22 eV; (+1/0) at 0.92 eV; (0/−1) at 3.45 eV. Not all of that study's levels are settled.", "These further numbers aren't settled. By HSE06's own states, at +1, 0, −1, −2 and −3, (+1/0) lies 0.26 eV above the valence-band top, (0/−1) lies 2.99 eV above the valence-band top and (−1/−2) lies 0.04 eV below the conduction-band bottom.", "This defect has settled charges or levels only in r²SCAN, so no other functional confirms them.", "Across a series of dopants on Y's site in this crystal, r²SCAN, HSE06 and DD-RSH-CAM agree on the trend of the levels that all three give as values. Among 6 dopants, 28 pairs of those levels have the same charges and lie at least 5% of the gap apart in some functional, and all three put 28 of these pairs in the same order. That leaves out any level that one of them doesn't settle, on which they may agree less. On whether a dopant can turn positive, negative, both or neither anywhere in the gap, they agree for 5 of the 6 whose stable charges all three give."]}, "run_times": {"this_property": ["Our DFT code, r²SCAN single point (80 atoms, 3×3×3 k-mesh): 9 s on 16 vCPUs (AMD EPYC).", "Our DFT code, HSE06 single point with band energies (80 atoms, 2×2×2 k-mesh, bands at 1 k-point): 2.5 min on 32 vCPUs (AMD EPYC).", "Our DFT code, r²SCAN single point with band energies (80 atoms, 3×3×3 k-mesh, bands at 4 k-points): 14 s on 16 vCPUs (AMD EPYC).", "Our DFT code, r²SCAN DFPT Γ-point phonons, permittivity and Born charges with their ground state (80 atoms, 3×3×3 k-mesh, further k-points of its own for the field's response): 4.8 min on 16 vCPUs (AMD EPYC).", "pydefect, finite-size charge corrections, 60 runs: 2 to 4 s each on 4 vCPUs, summing to 2.3 min.", "Its runs, timed or not, include those on the perfect crystal, and the semilocal search for the defect's structures."]}}